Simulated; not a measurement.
{"formula": "GaAlSbAs", "space_group": "R3m", "property": "dielectric response", "method": {"name": "r²SCAN perturbation theory for the field, and r²SCAN+rVV10 finite displacements for the vibrations, at 0 K", "program": "dft", "known_error": "In our tests against measurements, in r²SCAN, electronic permittivities were typically 5% off (81 crystals)."}, "notes": ["HSE06, or a U, can also open a gap in a crystal that is really a metal, and an insulator's response then doesn't apply to it."], "caution": "The crystal's structure or ground state is in some doubt; see the notes after the results.", "structure": {"cell": {"a": 4.178, "c": 20.489}, "sites": [["Ga", "3a", 0, 0, 0], ["Al", "3a", 0, 0, 0.4901], ["Sb", "3a", 0, 0, 0.8712], ["As", "3a", 0, 0, 0.3704]], "relaxed_in": "r²SCAN+rVV10", "starting_structure": "a calculated one from the Alexandria database"}, "values": {"static_permittivity": null, "electronic_permittivity": null, "ionic_permittivity": null, "refractive_index": null, "principal_refractive_indices": null, "birefringence": null, "reflectance_below_the_gap": null, "electronic_polarisability_Å3_per_formula_unit": null, "static_permittivity_tensor": null, "electronic_permittivity_tensor": null, "born_charges_e": null, "infrared_active_frequencies_cm-1": null, "permittivity_that_each_adds": null, "other_optical_frequencies_cm-1": null, "highest_polar_longitudinal_frequency_cm-1": null}, "ground_state": {"method": "r²SCAN+rVV10", "program": "dft", "energy_above_hull_meV_per_atom": 104, "magnetic_order": "none"}, "notes_on_the_results": {"notes": ["No permittivity is given. In r²SCAN+rVV10 the crystal has no gap, so it screens a steady field completely.", "The crystal has no gap in r²SCAN+rVV10, and a separate run found one of 0.22 eV in HSE06. Band gap in HSE06, with spin–orbit coupling: none, or under 0.05 eV, against 0.22 eV without it.", "The remaining notes are on the crystal's structure and ground state.", "The ground state's bands, in r²SCAN+rVV10, touch or overlap only slightly, and that functional can close a real gap."]}}